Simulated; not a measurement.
{"formula": "Sc6Mg5Zn", "space_group": "Cmmm", "property": "magnetic ground state among collinear orders", "method": {"name": "r²SCAN", "program": "dft", "known_error": "On metals with no moment on V to Ni or in an f shell in our tests, it told rightly whether a magnet has a net moment or is an antiferromagnet in 4 of 7, gave moments to 7 of 18 that have no magnetic order, and made weak magnets' moments several times too large. Its competing phases and elements may have used any of our builds. Put on one zero, their energies agreed within 0.13 meV per atom in nine of ten, but about one magnetic run in fifty ended in another state."}, "notes": ["The moments are spins alone, and a site's is that within a sphere whose radius is about 0.4 of its atom's shortest bond.", "A label such as Sc1 counts that element's sites, in the structure's order.", "The polarisation is averaged over about 0.1 eV."], "caution": "Some of these results are doubtful; see the notes after them.", "structure": {"cell": {"a": 5.009, "b": 15.054, "c": 7.132}, "sites": [["Sc", "4k", 0, 0, 0.2646], ["Sc", "8n", 0, 0.3405, 0.2588], ["Mg", "2b", 0.5, 0, 0], ["Mg", "4i", 0, 0.1691, 0], ["Mg", "4j", 0, 0.1731, 0.5], ["Zn", "2c", 0.5, 0, 0.5]], "relaxed_in": "r²SCAN", "starting_structure": "a calculated one from the Alexandria database"}, "values": {"magnetic_order": "ferromagnetic", "kind_of_order_is_decided_in_this_method": false, "net_moment_μB_per_formula_unit": 1.16, "magnetisation_T": 0.05, "site_moments_μB": {"Sc1": 0.14, "Sc2": 0.09}, "spin_polarisation_at_fermi_level_percent": 10, "list_of_orders": [{"order": "parallel spins", "energy_meV_per_magnetic_atom": 0}, {"order": "no moments", "energy_meV_per_magnetic_atom": 0.9}]}, "ground_state": {"method": "r²SCAN", "program": "dft", "energy_above_hull_meV_per_atom": 18}, "notes_on_the_results": {"notes": ["By their coarse meshes of k-points, the list's energies can be several meV off.", "The magnetic order is undecided, since the lowest states are too close to rank with confidence. One of them has no moments, and the values are for another. DFT often gives a metal weak moments that the real one lacks, so this one's may not be real.", "No state is clearly lower than this one, of those found from eight collinear starts. The list's distances and energies, per Sc, are from rougher runs with fewer k-points, on the structure relaxed from parallel spins. With the full k-points, and relaxed only where that promised a gain, the best other state lies 1.3 meV per Sc higher. One rougher run, whose opposed spins are slight within the atomic spheres, ended 0.4 meV per Sc above parallel spins, and isn't counted among the other states."]}}